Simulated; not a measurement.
{"formula": "Ca2BiO2(AsO4)", "space_group": "Cmc2_1", "property": "point defect", "of": {"defect": "O vacancy", "site": ["O", "8b", 0.1523, 0.4977, 0.7498]}, "method": {"name": "r²SCAN supercell at one k-point, searched from several starting structures in PBEsol, corrected for its size, and set against HSE06's band edges", "program": "VASP 6.6.1, with our DFT code for the band edges and the permittivity, and pydefect 0.10.1 for the correction", "known_error": "Seven anion vacancies' levels were 0.6 eV from measured ones on average; formation energies were 0.5 eV off for Schottky and Frenkel pairs, nearly all in halides, and a like calculation of neutral oxygen vacancies was 0.8 eV off."}, "notes": ["Only the nearest neighbours are listed, so longer bonds may be left out. In such a compound of Bi, HSE06's gap may be too wide as well as too narrow, and the levels' depths err with it. The edges' error also passes into the formation energies of charged states, and of those with a shallow or localised carrier.", "The remaining notes are on the crystal's structure and ground state.", "With spin–orbit coupling a gap in r²SCAN is usually too narrow, so it needn't be nearer the real one than the gap without."], "caution": "Some of these results are doubtful; see the notes after them.", "values": {"host_band_gap_eV": 4.53, "stable_charges": [2, 0], "further_charges_may_be_stable": true, "transition_levels": [{"charges": "+2/0", "above_valence_band_eV": 2.37, "below_conduction_band_eV": 2.16}], "formation_energy_with_fermi_level_at_valence_band_top_eV": {"+2": -2.64, "+1": -0.23, "0": 2.11}, "formation_energy_with_fermi_level_in_mid_gap_eV": 1.89, "growth_for_these_energies": {"favours_the_defect": "most", "chemical_potentials_from_elements_at_0_K_eV": {"O": -2.41}, "in_equilibrium_with": ["elemental Bi", "solid Ca₃(AsO₄)₂ from the Materials Project", "solid CaO from the Materials Project"]}, "opposite_growth": {"chemical_potentials_from_elements_at_0_K_eV": {"O": -1.1}, "in_equilibrium_with": ["O₂ gas at 1000 K and 1 bar"], "adds_to_formation_energy_eV": 1.31}, "capture_of_a_carrier": {"charge_before": 0, "captures": "hole", "zero_phonon_line_eV": 2.34, "relaxation_energy_eV": 0.91, "mean_phonon_energy_meV": 44, "huang_rhys_factor": 20.7, "classical_barrier_to_nonradiative_capture_eV": 0.56, "emission_peak_if_radiative_eV": 1.43, "emission_width_at_300_K_eV": 0.57}}, "structure": {"cell": {"a": 8.872, "b": 11.927, "c": 5.553}, "sites": [["Ca", "8b", 0.1973, 0.1061, 0], ["Bi", "4a", 0, 0.4099, 0.0096], ["As", "4a", 0, 0.1821, 0.4561], ["O", "4a", 0, 0.0522, 0.3276], ["O", "4a", 0, 0.1823, 0.7599], ["O", "8b", 0.1523, 0.4977, 0.7498], ["O", "8b", 0.1566, 0.2447, 0.344]], "relaxed_in": "r²SCAN", "starting_structure": "a measured one from the Crystallography Open Database"}, "ground_state": {"method": "r²SCAN", "program": "our DFT code", "energy_above_hull_meV_per_atom": 0, "magnetic_order": "none"}, "notes_on_the_results": {"notes": ["Charges from +2 to −4 were calculated, in a supercell of 80 atoms whose images lie 10.5 Å apart. There, at one mean-value k-point, away from Γ, VASP relaxed 21 defect structures with PBEsol, and then, with r²SCAN, the best at each charge that the defect held. A relaxation stops, often at its first step in the second functional, once it is predicted to gain under 4 meV more in the first or 8 meV in the second, and that gain is counted. One that runs out of steps may have up to 50 meV left. The size correction (after Kumagai and Oba) uses a static permittivity of 9.8 to 14.9 by axis. Of three sites it is on the one that is lowest at a charge of +2, by 1.66 and 2.00 eV in PBEsol. Its other charges were started only there, and on another site its levels may differ. Of the four sites that O has, only three were calculated.", "Aligned by the mean electrostatic potential, HSE06's valence-band top lies 0.47 eV below r²SCAN's, and its conduction-band bottom 0.28 eV above r²SCAN's, whose gap is 3.78 eV with the supercell's settings. These values leave out spin–orbit coupling, which narrows the ground state's gap by 0.35 eV. Unless it is said below, a deep level stays put while those edges move, so its depth changes by that edge's shift.", "The level (+2/0) takes more than one electron at once, but there the charge +1 lies 0.03 eV higher, so near that a negative U isn't shown.", "At a charge of +2, its 2 nearest Bi (at first 2.20 to 2.24 Å away) move about 0.3 Å outwards, and its 2 nearest Ca (at first 2.29 to 2.32 Å away) move about 0.2 Å outwards. At a charge of 0, its 2 nearest Bi (at first 2.20 to 2.24 Å away) move about 0.1 Å inwards, and its 2 nearest Ca (at first 2.29 to 2.32 Å away) move about 0.1 Å outwards. At a charge of −2, its 2 nearest Bi (at first 2.20 to 2.24 Å away) move about 0.2 Å inwards, and its 2 nearest Ca (at first 2.29 to 2.32 Å away) move about 0.2 Å outwards. At a charge of −4, one O atom nearby moves 1.5 Å, and then has 1 Bi at 2.14 Å and 2 Ca at 2.26 Å, while one other O atom moves 0.9 Å away from the site.", "At a charge of 0 the defect can capture a hole from the valence-band top, which frees 2.34 eV. The atoms then move, by 4.1 amu^½ Å in mass-weighted distance, and give 0.91 eV to phonons, so the emission peaks at 1.43 eV. Of that relaxation, 0.34 eV is the correction for the cell's size, mostly for the ions' polarisation beyond it. The motion and its forces are only those within the cell. By the forces that set off that motion, the phonons' mean energy is 44 meV, and so the Huang–Rhys factor is 21. That makes the band 0.47 eV wide at half its height in the cold, and 0.57 eV at 300 K. The two states' parabolas cross 0.56 eV up, which is the classical barrier to capture without light. Any error in HSE06's gap passes into these energies. This capture is at the level (+1/0), 2.34 eV above the valence-band top and 2.19 eV below the conduction-band bottom. That isn't among the levels above, since the state at a charge of +1 misses being stable by 0.03 eV where it comes nearest. In that state, with one unpaired electron and 55% of the atoms' spin on two Bi, its 2 nearest Bi (at first 2.20 to 2.24 Å away) move about 0.05 Å outwards, and its 2 nearest Ca (at first 2.29 to 2.32 Å away) move about 0.15 Å outwards. Stiff modes rule the phonons' mean energy, so the Huang–Rhys factor is a lower bound. The hole is taken from its band's edge, though by this method it first traps itself in this crystal, by 0.53 eV, which would lower the zero-phonon line by as much. In our tests in GaN, this method's emission peaks were 0.15 to 0.9 eV too low.", "At a charge of −2 at least one starting structure didn't settle, or rearranged the whole cell, and is left out. At a charge of −4 the defect has more electrons than its kind usually holds. The extra electrons may be trapped on the host's atoms beside it, and no run shows whether they would be lower if trapped far away.", "At a charge of −2, but for the move of the conduction-band bottom to HSE06's, electrons are bound hardly more deeply than in the perfect crystal, if at all, and may lie on the host. So that charge isn't counted. At a charge of −4, but for the move of the conduction-band bottom to HSE06's, electrons are bound hardly more deeply than in the perfect crystal, if at all, and may lie on the host. So that charge isn't counted. A separate search, for the crystal's neutral vacancies, which our DFT code relaxed from a learned potential's guesses, found this defect lower, with a formation energy at the valence-band top of 0.59 eV at a charge of 0, though perhaps on another site. So a stable charge or a level may be missing or wrong here. Whether a charge more negative than 0 is stable isn't known, since that turns on an energy that this method can't give.", "These numbers aren't settled, and are only for information. With the Fermi level at the valence-band top, the formation energy came out at 6.53 eV at a charge of −1, 9.27 eV at −2, 13.59 eV at −3 and 16.97 eV at −4. Counted from the valence-band top, the runs put the level (0/−2) at 3.58 eV and the level (−2/−4) at 3.85 eV.", "O₂ is taken as no richer than at 1000 K and 1 bar, and all else is at 0 K. With the Fermi level less than 1.32 eV above the valence-band top its energy is below zero, so it would form until it had pushed the Fermi level back.", "The remaining notes are on the crystal's structure and ground state.", "Without spin–orbit coupling, a wide gap in r²SCAN of an oxide of Bi is typically within about 10% of the measured edge of absorption."]}, "run_times": {"this_property": ["Our DFT code, r²SCAN single point (20 atoms, 36 k-points): 14 s on 4 vCPUs (AMD EPYC).", "Our DFT code, HSE06 single point with band energies (20 atoms, 36 k-points, bands at 2 k-points): 82 s on 16 vCPUs (AMD EPYC).", "Our DFT code, r²SCAN single point with band energies (20 atoms, 64 k-points, bands at 4 k-points): 23 s on 4 vCPUs (AMD EPYC).", "Our DFT code, r²SCAN DFPT Γ-point phonons, permittivity and Born charges with their ground state (20 atoms, 36 k-points, further k-points of its own for the field's response): 98 s on 4 vCPUs (AMD EPYC 9R45).", "pydefect, finite-size charge corrections, 27 runs: 2 to 4 s each on 4 vCPUs, summing to 70 s.", "Its runs, timed or not, include those on the perfect crystal, and any on an element, but not those behind its hull of competing phases."]}}